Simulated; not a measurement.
{"formula": "FePt", "space_group": "P4/mmm", "property": "pair of antisites", "of": {"defect": "Fe and Pt on each other's sites", "charge": 0}, "method": {"name": "r²SCAN supercell, relaxed in a fixed cell", "program": "dft", "known_error": "It wasn't checked against measurement; in seven tests a larger cell changed it by up to 0.34 eV, and may change it by more where the two atoms aren't neighbours or leave their sites."}, "notes": ["Two nearby atoms of unlike elements, from among Fe and Pt, were exchanged in a ferromagnetic supercell of 64 atoms that repeats every 10.7 Å, and all atoms were relaxed in the fixed cell.", "The values leave out spin–orbit coupling.", "The remaining notes are on the crystal's structure and ground state.", "r²SCAN can give a metal moments that are too large, or that the real one lacks, and can choose the wrong order."], "structure": {"cell": {"a": 2.732, "c": 3.726}, "sites": [["Fe", "1a", 0, 0, 0], ["Pt", "1d", 0.5, 0.5, 0.5]], "relaxed_in": "r²SCAN", "starting_structure": "a measured one from the Crystallography Open Database"}, "values": {"energy_to_exchange_two_nearby_atoms_eV": 0.88}, "ground_state": {"method": "r²SCAN", "program": "dft", "energy_above_hull_meV_per_atom": 0, "magnetic_order": "ferromagnetic"}, "notes_on_the_results": {"notes": ["The pair is Fe–Pt (2.68 Å), whose exchange takes 0.88 eV.", "The mean distance to the atoms that were nearest to each site goes from 2.70 to 2.72 Å with Pt on Fe's site and from 2.70 to 2.67 Å with Fe on Pt's site.", "The exchanged atoms' moments: Pt +0.4 μB, against +0.4 on its own site; Fe +3.1 μB, against +3.3 on its own site. Each is counted in a sphere whose size follows the atom's shortest bond, so part of a change can come from that. It changes the crystal's net moment by +0.55 μB.", "A learned potential (PET-OMat) gave DFT its first guess, and found no other low minimum by pushing the atoms around this pair, leaving aside any in which it goes back."]}, "run_times": {"this_property": ["The learned potential PET-OMat, relaxations of a supercell with an antisite pair (64 atoms, 1 defect position): 21 s on 16 vCPUs (AMD EPYC).", "r²SCAN relaxation in a fixed cell, 2 runs (64 atoms, 16 k-points, spin-polarised): 20 min (4 steps) and 60 min (8 steps) on 16 vCPUs.", "r²SCAN single point, 3 runs (64 atoms, 16 k-points, spin-polarised): 8.7 to 14 min each on 16 vCPUs, summing to 33 min.", "r²SCAN single point, 2 runs (2 atoms, spin-polarised): 5 s (512 k-points) and 27 s (6,144 k-points) on 4 vCPUs (Intel Xeon).", "r²SCAN single point, 2 runs (64 atoms, 192 k-points, spin-polarised): 2.2 to 2.8 h each on 32 vCPUs (AMD EPYC).", "Together these used 188 vCPU-hours.", "Its runs, timed or not, include those on the perfect crystal."]}}